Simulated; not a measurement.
{"formula": "Na4IrO4", "space_group": "I4/m", "property": "altermagnetism and spin splitting", "method": {"name": "r²SCAN", "program": "dft", "known_error": "Its classing of a given order agreed with a second analysis for all 137 antiferromagnets in our tests, so it is as sure as the calculated order and structure."}, "notes": ["These values belong to the calculated collinear order, which may well not be the real one, and another order would have others.", "The values leave out spin–orbit coupling.", "The remaining notes are on the crystal's structure and ground state.", "With spin–orbit coupling a gap in r²SCAN is usually too narrow, so it needn't be nearer the real one than the gap without.", "The magnetic orders were compared without spin–orbit coupling, which is strong on Ir, and can change which is lowest.", "r²SCAN can choose the wrong magnetic order, or give one to a crystal that really has none."], "caution": "The crystal's structure or ground state is in some doubt; see the notes after the results.", "values": {"is_altermagnet": false, "largest_spin_moment_within_a_sphere_μB": 1.17}, "structure": {"cell": {"a": 7.105, "c": 4.703}, "sites": [["Na", "8h", 0.1966, 0.4085, 0], ["Ir", "2a", 0, 0, 0], ["O", "8h", 0.0846, 0.7441, 0]], "relaxed_in": "r²SCAN", "starting_structure": "a calculated one from the Materials Project"}, "ground_state": {"method": "r²SCAN", "program": "dft", "energy_above_hull_meV_per_atom": 0, "magnetic_order": "antiferromagnetic"}, "notes_on_the_results": {"notes": ["In the calculated order, spins are parallel out to 4.70 Å, and opposed in all of the Ir–Ir pairs at 5.55 Å and in none at 7.11 Å. The real crystal's pattern can be another.", "It isn't an altermagnet, since a translation takes one spin's atoms to the other's, which makes the two spins' bands the same at every k-point. None of the orders that were searched is one.", "The remaining notes are on the crystal's structure and ground state.", "Learned potentials relaxed some other structures of this formula and put them higher, and DFT didn't calculate them, so one may still be lower.", "Without a U, the gap in r²SCAN of a compound with moments on an open d shell can be several times too narrow."]}}